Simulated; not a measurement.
{"formula": "(NH4)3Zr2(SO4)F9·2H2O", "space_group": "C2/m", "property": "effective masses", "method": {"name": "r²SCAN+rVV10 without spin–orbit coupling or phonons, as the bare bands' conductivity masses, averaged over each edge's carriers at 300 K", "program": "The DFT code and BoltzTraP2 26.3.1"}, "notes": ["The layers lie in the ab plane.", "A carrier's mass is the harmonic mean over directions.", "The distance to the next band is the least at one k-point, among the states within 0.1 eV of the edge.", "A density-of-states mass gives the effective density of states at 300 K, and can lie under the conductivity mass where a band isn't parabolic.", "Values are capped at 50 mₑ. A heavier mass is only rough, and the interpolation's noise can make it far too light.", "Coordinates of k are in the reciprocal axes of the conventional cell.", "The remaining notes are on the crystal's structure and ground state.", "The gap in r²SCAN+rVV10 is typically 20 to 30% too narrow, by our tests."], "caution": "Some of these results are doubtful; see the notes after them.", "structure": {"cell": {"a": 12.12, "b": 10.048, "c": 11.831, "beta": 116.72}, "sites": [["N", "4g", 0, 0.1821, 0], ["N", "4i", 0.3122, 0, 0.7107], ["N", "4i", 0.3287, 0, 0.3455], ["H", "4i", 0.3679, 0, 0.6663], ["H", "4i", 0.3717, 0, 0.4423], ["H", "4i", 0.363, 0, 0.8065], ["H", "4i", 0.3952, 0, 0.3152], ["H", "8j", 0.0392, 0.2394, 0.0793], ["H", "8j", 0.0688, 0.1239, 0.9967], ["H", "8j", 0.0964, 0.3347, 0.8235], ["H", "8j", 0.1712, 0.1949, 0.8474], ["H", "8j", 0.2265, 0.4171, 0.6862], ["H", "8j", 0.2437, 0.4178, 0.3165], ["Zr", "8j", 0.0648, 0.1796, 0.387], ["S", "4i", 0.2964, 0, 1.0005], ["O", "4i", 0.1826, 0, 0.0173], ["O", "4i", 0.4061, 0, 0.1286], ["O", "8j", 0.0919, 0.2418, 0.7958], ["O", "8j", 0.1978, 0.3791, 0.0682], ["F", "4f", 0.25, 0.25, 0.5], ["F", "4i", 0.0305, 0, 0.706], ["F", "4i", 0.1734, 0, 0.4578], ["F", "8j", 0.048, 0.3732, 0.4023], ["F", "8j", 0.1004, 0.1666, 0.5829], ["F", "8j", 0.1398, 0.1868, 0.2667]], "relaxed_in": "r²SCAN+rVV10", "starting_structure": "a calculated one from the Materials Project"}, "values": {"electron_mass_mₑ": "over 50", "electron_masses_by_direction_mₑ": {"along b": 32, "along a": 42, "normal to the ab plane": "over 50"}, "electron_mass_within_layers_mₑ": 36, "electron_density_of_states_mass_mₑ": 18, "effective_density_of_conduction_states_at_300_K_per_cm3": 1.8e+21, "conduction_bottom_at": "near k = (0, 0.48, 0.5)", "distance_to_the_next_conduction_band_eV": 0.0, "hole_mass_mₑ": 25, "hole_masses_by_direction_mₑ": {"along b": 12, "along a": 26, "normal to the ab plane": "over 50"}, "hole_mass_within_layers_mₑ": 16, "hole_density_of_states_mass_mₑ": 12, "effective_density_of_valence_states_at_300_K_per_cm3": 1.1e+21, "valence_top_at": "zone-boundary point k = (1, 0, −0.5)", "distance_to_the_next_valence_band_eV": 0.0}, "ground_state": {"method": "r²SCAN+rVV10", "program": "dft", "energy_above_hull_meV_per_atom": 0, "magnetic_order": "none"}, "notes_on_the_results": {"notes": ["Electrons, whose edge lies at a point near k = (0, 0.48, 0.5): 31.7 mₑ along b, 41.9 along a and 1100 normal to the ab plane, with a harmonic mean of 53. Within the layers the mass runs from 31.7 mₑ along b to 41.9 along a, with a harmonic mean of 36.1. Their density-of-states mass, with all bands and valleys, is 17.5 mₑ. At the edge's own wavevector, the next band lies 0.12 eV higher. Among the states within 0.1 eV of the edge, that vertical distance falls to zero.", "Holes, whose edge lies at the zone-boundary point k = (1, 0, −0.5): 12.1 mₑ along b, 25.5 along a and over 2900 normal to the ab plane, with a harmonic mean of 24.6. Within the layers the mass runs from 12.1 mₑ along b to 25.5 along a, with a harmonic mean of 16.5. Their density-of-states mass, with all bands and valleys, is 12.3 mₑ. At the edge's own wavevector, the next band lies 0.06 eV lower. Among the states within 0.1 eV of the edge, that vertical distance falls to zero."], "on_the_method": {"known_error": "We have no test on bands as narrow as its electrons' and holes', whose masses depend strongly on the functional, and whose real carriers often hop as small polarons."}}, "run_times": {"this_property": ["r²SCAN+rVV10 single point with band energies, 5 runs (74 atoms, 18 k-points): from 11 s (bands at 1 k-point) to 84 s (bands at 320 k-points) on 16 vCPUs (AMD EPYC), summing to 4.0 min.", "BoltzTraP2, band interpolation and Boltzmann transport (74 atoms, 10 bands, 127 irreducible k-points): 4 s on 4 vCPUs (AMD EPYC).", "Together these used 64 vCPU-minutes."]}}